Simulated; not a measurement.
{"material": "RhTe₂ on 4H-SiC(000-1)", "family": "contacts to silicon carbide", "design": {"semiconductor": "4H-SiC", "face": "(000-1)", "contact": "RhTe2"}, "name": "RhTe₂ on 4H-SiC(000-1)", "semiconductor": "4H-SiC", "semiconductor_face": "(000-1)", "contact": "RhTe2", "contact_structure": "relaxed from COD 1538719", "contact_space_group": "P-3m1", "spin": "none, so any magnetic order is left out", "terminating_element": null, "segregated_element": null, "method": "Periodic cells of alternating semiconductor and contact, each with two interfaces and its own orientation of the contact, which takes the strain. The learned potential PET-MAD chose each cell's endings and arrangement. Our DFT code then relaxed all but the semiconductor's middle in r²SCAN (PAW, 480 eV). A barrier joins r²SCAN's Fermi level to the bulk's HSE06 band edges through the electrostatic potential in that middle, with spin–orbit coupling in the valence edge. It is the named face's, and the interface energy is the mean of that face's and the opposite one's. The interface energy is against the bulk semiconductor and the strained contact, whose strain energy is the learned potential's, at the chemical potentials given, which are in the middle of any range that is left free, and against the pure element for any added atoms. That with no reservoir has each cell at the potentials that favour it least, of those that the two crystals allow. A relaxation has settled once its forces are under 0.12 eV/Å and the next step promises under 0.03 eV, or once they are under 0.35 eV/Å and two steps have gained under 0.03 eV.", "check_against_measurements": {"summary": "This method failed its comparison with measurements on such contacts. Against 8 published barriers of cleanly laid or reacted contacts on bare 6H-SiC, it was 0.39 eV off (root mean square), and 0.18 eV too high on average. Seven more, on oxygen-covered 3C-SiC, were 0.71 eV too low. Over all 15, the difference between two contacts was 0.51 eV off, which is worse than the 0.41 eV of predicting none, and had the right sign in only 12 of 23 pairs that differ by 0.2 eV or more. Most compounds, and interface energies, are unchecked. The calculated gaps are 0.11 to 0.14 eV under the measured ones in Hara's thesis (Kyoto University). So these values are this method's, and aren't known to be a real contact's.", "properties": {}}, "notes": ["on this polar face the barrier is rough, as the potential's slope in the semiconductor's middle is followed in a straight line to the face", "every interface is clean and at 0 K; the search lets the outer 3 to 4 Å of each crystal mix, which for a reactive metal can take up most or all of the contact, as that may be only 11 Å thick", "the search is short and can miss the lowest arrangement, and the barriers have no image lowering or band bending", "the k-mesh is shifted to leave out the zone's centre, so states at a band's very edge aren't sampled; a negative barrier means that the Fermi level lies in the band, and its size is rough", "VASP supplied the band edges' small steps from the k-mesh to the true extrema, and the spin–orbit shift", "the search could add or remove outer atoms, so the element that meets the contact needn't be the one that usually ends this face"], "electron_barrier_eV": 1.57, "hole_barrier_eV": 1.56, "hse06_band_gap_eV": 3.14, "interface_energy_J_per_m2": 1.19, "interface_energy_with_no_reservoir_J_per_m2": 1.92, "values_are": "means over the cells", "cells_without_a_result": 0, "barrier_standard_error_eV": 0.19, "barrier_standard_error_is": "from the 0.27 eV by which such a contact's cells usually scatter", "chemical_potentials_against_the_elements_eV": {"Si": -0.36, "C": -0.36, "Rh": -0.65, "Te": -0.33}, "cells": [{"contact_face": "(0001)", "contact_strains_percent": [3.3, 3.3], "area_angstrom2": 57.4, "formula": "C56Rh16Si63Te24", "electron_barrier_eV": 1.76, "hole_barrier_eV": 1.38, "interface_energy_J_per_m2": 0.96, "rough_electron_barrier_at_the_opposite_face_eV": 1.39, "k_mesh": [4, 4, 1], "largest_force_eV_per_angstrom": 0.056, "relaxation_settled": true, "thickest_mixed_layer_angstrom": 0.0, "contact_atoms": 40, "contact_atoms_over_3.6_angstrom_from_the_semiconductors": 24, "structure_from_the_learned_potential": {"lattice_angstrom": [[6.152, 5.327, 0.0], [-7.689, 2.664, 0.0], [-0.202, 0.329, 39.226]], "species": ["Te", "Rh", "Te", "Te", "Te", "Rh", "Rh", "Si", "Si", "Si", "Si", "Si", "Si", "Si", "C", "C", "C", "C", "C", "C", "C", "Si", "Si", "Si", "Si", "Si", "Si", "Si", "C", "C", "C", "C", "C", "C", "C", "Si", "Si", "Si", "Si", "Si", "Si", "Si", "C", "C", "C", "C", "C", "C", "C", "Si", "Si", "Si", "Si", "Si", "Si", "Si", "C", "C", "C", "C", "C", "C", "C", "Si", "Si", "Si", "Si", "Si", "Si", "Si", "C", "C", "C", "C", "C", "C", "C", "Si", "Si", "Si", "Si", "Si", "Si", "Si", "C", "C", "C", "C", "C", "C", "C", "Si", "Si", "Si", "Si", "Si", "Si", "Si", "C", "C", "C", "C", "C", "C", "C", "Si", "Si", "Si", "Si", "Si", "Si", "Si", "C", "C", "C", "C", "C", "C", "C", "Si", "Si", "Si", "Si", "Si", "Si", "Si", "Rh", "Rh", "Rh", "Rh", "Rh", "Te", "Te", "Te", "Te", "Te", "Te", "Te", "Te", "Rh", "Rh", "Rh", "Rh", "Te", "Te", "Te", "Te", "Te", "Te", "Te", "Te", "Rh", "Rh", "Rh", "Rh", "Te", "Te", "Te", "Te"], "cartesian_positions_angstrom": [[-1.394, 2.085, -12.86], [-1.58, 7.834, -12.848], [-2.637, 5.503, -12.859], [1.66, 3.304, -12.865], [-5.038, 2.336, -12.85], [2.917, 5.599, -12.831], [-0.023, 5.314, -12.748], [-1.56, 7.979, -10.496], [3.069, 5.363, -10.497], [-0.007, 5.341, -10.453], [-1.515, 2.618, -10.333], [1.552, 2.705, -10.34], [-4.646, 2.647, -10.329], [-3.046, 5.349, -10.323], [-3.075, 3.54, -9.807], [-6.172, 3.575, -9.792], [3.095, 3.578, -9.771], [-0.006, 3.563, -9.766], [1.529, 6.205, -9.75], [-1.54, 0.86, -9.747], [-1.519, 6.227, -9.739], [-6.163, 3.559, -7.879], [-1.538, 0.876, -7.871], [1.538, 6.212, -7.869], [3.084, 3.566, -7.869], [-3.076, 3.548, -7.868], [-1.529, 6.225, -7.862], [-0.002, 3.557, -7.863], [-4.615, 4.444, -7.27], [-1.541, 4.442, -7.254], [-3.075, 1.775, -7.256], [-0.005, 1.779, -7.253], [1.538, 4.439, -7.25], [0.004, 7.112, -7.25], [4.618, 4.438, -7.239], [-0.001, 1.778, -5.353], [1.538, 4.44, -5.35], [-4.614, 4.442, -5.358], [4.615, 4.441, -5.347], [-3.075, 1.777, -5.354], [-1.54, 4.441, -5.351], [0.002, 7.109, -5.352], [-6.151, 3.556, -4.724], [3.076, 3.552, -4.723], [-3.078, 3.553, -4.725], [-1.536, 6.216, -4.723], [-1.538, 0.89, -4.722], [-0.001, 3.553, -4.724], [1.538, 6.217, -4.724], [-6.152, 3.552, -2.832], [3.076, 3.552, -2.832], [-3.076, 3.552, -2.832], [-1.538, 6.215, -2.832], [-1.538, 0.888, -2.832], [0.0, 3.552, -2.832], [1.538, 6.215, -2.832], [-4.614, 2.664, -2.209], [-3.076, 5.327, -2.209], [-1.538, 2.664, -2.209], [0.0, 5.327, -2.209], [0.0, 0.0, -2.209], [1.538, 2.664, -2.209], [3.076, 5.327, -2.209], [-4.614, 2.664, -0.315], [-3.076, 5.327, -0.315], [-1.538, 2.664, -0.315], [0.0, 5.327, -0.315], [0.0, 0.0, -0.315], [1.538, 2.664, -0.315], [3.076, 5.327, -0.315], [-6.152, 3.552, 0.315], [3.076, 3.552, 0.315], [-3.076, 3.552, 0.315], [-1.538, 6.215, 0.315], [-1.538, 0.888, 0.315], [0.0, 3.552, 0.315], [1.538, 6.215, 0.315], [-6.152, 3.552, 2.203], [3.076, 3.552, 2.203], [-3.076, 3.552, 2.203], [-1.538, 6.215, 2.203], [-1.538, 0.888, 2.203], [0.0, 3.552, 2.203], [1.538, 6.215, 2.203], [0.0, 1.776, 2.826], [1.538, 4.44, 2.826], [-4.614, 4.44, 2.826], [4.614, 4.44, 2.826], [-3.076, 1.776, 2.826], [-1.538, 4.44, 2.826], [0.0, 7.103, 2.826], [0.004, 1.773, 4.721], [1.538, 4.438, 4.713], [-4.61, 4.436, 4.723], [4.615, 4.445, 4.721], [-3.075, 1.78, 4.723], [-1.543, 4.436, 4.723], [-0.004, 7.1, 4.721], [-6.144, 3.545, 5.364], [3.08, 3.552, 5.338], [-3.076, 3.55, 5.377], [-1.546, 6.211, 5.364], [-1.537, 0.897, 5.366], [-0.001, 3.548, 5.338], [1.536, 6.216, 5.338], [1.536, 6.216, 7.22], [3.079, 3.548, 7.221], [-0.002, 3.546, 7.22], [-1.551, 6.196, 7.261], [-6.132, 3.546, 7.262], [-1.546, 0.904, 7.263], [-3.075, 3.549, 7.287], [3.066, 5.311, 7.829], [0.015, 5.323, 7.828], [1.531, 2.675, 7.829], [-1.539, 7.987, 7.845], [-4.604, 2.645, 7.914], [-1.527, 2.677, 7.919], [-3.094, 5.325, 7.917], [2.955, 5.535, 9.702], [1.782, 2.668, 9.704], [-0.119, 5.117, 9.702], [-1.538, 7.985, 9.69], [-4.349, 2.287, 9.802], [-1.338, 3.075, 9.808], [-3.534, 5.291, 9.807], [-0.054, 6.934, 11.144], [0.19, 1.802, 11.15], [4.493, 4.584, 11.149], [-3.077, 3.551, 11.288], [1.536, 4.442, 11.332], [2.053, 6.755, 12.793], [-4.402, 5.503, 12.787], [-0.725, 3.709, 12.788], [-1.532, 7.987, 13.138], [-1.482, 1.752, 15.6], [-5.344, 3.044, 15.592], [1.58, 4.399, 15.619], [-2.289, 5.749, 15.598], [-3.043, 3.519, 16.849], [0.809, 2.181, 16.878], [0.034, 6.177, 16.874], [3.881, 4.852, 16.883], [-0.738, 3.961, 18.15], [-4.577, 5.284, 18.153], [-3.805, 1.304, 18.154], [-7.651, 2.629, 18.173], [-1.494, 1.724, 20.891], [-5.331, 3.115, 20.934], [1.567, 4.446, 20.925], [-2.212, 5.704, 20.933], [-3.009, 3.488, 22.238], [0.788, 2.224, 22.21], [0.062, 6.234, 22.254], [3.91, 4.815, 22.173], [-0.72, 4.031, 23.46], [-4.571, 5.264, 23.378], [-3.737, 1.206, 23.514], [-7.686, 2.689, 23.526]]}, "structure_relaxed_in_r2scan": {"lattice_angstrom": [[6.152, 5.327, 0.0], [-7.689, 2.664, 0.0], [-0.051, 0.628, 39.285]], "species": ["Te", "Rh", "Te", "Te", "Te", "Rh", "Rh", "Si", "Si", "Si", "Si", "Si", "Si", "Si", "C", "C", "C", "C", "C", "C", "C", "Si", "Si", "Si", "Si", "Si", "Si", "Si", "C", "C", "C", "C", "C", "C", "C", "Si", "Si", "Si", "Si", "Si", "Si", "Si", "C", "C", "C", "C", "C", "C", "C", "Si", "Si", "Si", "Si", "Si", "Si", "Si", "C", "C", "C", "C", "C", "C", "C", "Si", "Si", "Si", "Si", "Si", "Si", "Si", "C", "C", "C", "C", "C", "C", "C", "Si", "Si", "Si", "Si", "Si", "Si", "Si", "C", "C", "C", "C", "C", "C", "C", "Si", "Si", "Si", "Si", "Si", "Si", "Si", "C", "C", "C", "C", "C", "C", "C", "Si", "Si", "Si", "Si", "Si", "Si", "Si", "C", "C", "C", "C", "C", "C", "C", "Si", "Si", "Si", "Si", "Si", "Si", "Si", "Rh", "Rh", "Rh", "Rh", "Rh", "Te", "Te", "Te", "Te", "Te", "Te", "Te", "Te", "Rh", "Rh", "Rh", "Rh", "Te", "Te", "Te", "Te", "Te", "Te", "Te", "Te", "Rh", "Rh", "Rh", "Rh", "Te", "Te", "Te", "Te"], "cartesian_positions_angstrom": [[-1.381, 2.023, -12.863], [-1.619, 7.781, -12.85], [-2.544, 5.396, -12.855], [1.606, 3.364, -12.882], [-5.051, 2.414, -12.854], [2.869, 5.626, -12.859], [0.046, 5.418, -12.708], [-1.565, 7.979, -10.492], [3.069, 5.375, -10.499], [-0.005, 5.343, -10.424], [-1.512, 2.617, -10.34], [1.557, 2.702, -10.354], [-4.645, 2.652, -10.328], [-3.042, 5.34, -10.334], [-3.071, 3.538, -9.803], [-6.173, 3.573, -9.796], [3.098, 3.58, -9.788], [-0.0, 3.561, -9.767], [1.531, 6.214, -9.742], [-1.54, 0.867, -9.741], [-1.526, 6.227, -9.733], [-6.165, 3.562, -7.883], [-1.539, 0.878, -7.871], [1.539, 6.215, -7.866], [3.087, 3.567, -7.881], [-3.074, 3.546, -7.872], [-1.531, 6.228, -7.862], [-0.002, 3.555, -7.866], [-4.614, 4.445, -7.268], [-1.54, 4.443, -7.25], [-3.074, 1.776, -7.246], [-0.004, 1.78, -7.247], [1.54, 4.439, -7.251], [0.004, 7.115, -7.245], [4.617, 4.44, -7.235], [0.0, 1.778, -5.352], [1.54, 4.44, -5.353], [-4.613, 4.442, -5.36], [4.614, 4.44, -5.348], [-3.074, 1.777, -5.352], [-1.539, 4.44, -5.352], [0.002, 7.109, -5.351], [-6.15, 3.556, -4.723], [3.076, 3.552, -4.722], [-3.078, 3.553, -4.724], [-1.536, 6.216, -4.722], [-1.537, 0.889, -4.721], [0.001, 3.554, -4.723], [1.538, 6.216, -4.723], [-6.152, 3.552, -2.832], [3.076, 3.552, -2.832], [-3.076, 3.552, -2.832], [-1.538, 6.215, -2.832], [-1.538, 0.888, -2.832], [0.0, 3.552, -2.832], [1.538, 6.215, -2.832], [-4.614, 2.664, -2.209], [-3.076, 5.327, -2.209], [-1.538, 2.664, -2.209], [0.0, 5.327, -2.209], [0.0, 0.0, -2.209], [1.538, 2.664, -2.209], [3.076, 5.327, -2.209], [-4.614, 2.664, -0.315], [-3.076, 5.327, -0.315], [-1.538, 2.664, -0.315], [0.0, 5.327, -0.315], [0.0, 0.0, -0.315], [1.538, 2.664, -0.315], [3.076, 5.327, -0.315], [-6.152, 3.552, 0.315], [3.076, 3.552, 0.315], [-3.076, 3.552, 0.315], [-1.538, 6.215, 0.315], [-1.538, 0.888, 0.315], [0.0, 3.552, 0.315], [1.538, 6.215, 0.315], [-6.152, 3.552, 2.203], [3.076, 3.552, 2.203], [-3.076, 3.552, 2.203], [-1.538, 6.215, 2.203], [-1.538, 0.888, 2.203], [0.0, 3.552, 2.203], [1.538, 6.215, 2.203], [0.0, 1.776, 2.826], [1.538, 4.44, 2.826], [-4.614, 4.44, 2.826], [4.614, 4.44, 2.826], [-3.076, 1.776, 2.826], [-1.538, 4.44, 2.826], [0.0, 7.103, 2.826], [0.003, 1.771, 4.724], [1.538, 4.438, 4.713], [-4.612, 4.433, 4.722], [4.615, 4.442, 4.724], [-3.072, 1.778, 4.723], [-1.543, 4.438, 4.723], [-0.004, 7.1, 4.724], [-6.146, 3.544, 5.364], [3.078, 3.547, 5.329], [-3.076, 3.55, 5.367], [-1.545, 6.211, 5.364], [-1.536, 0.893, 5.364], [-0.002, 3.549, 5.33], [1.539, 6.216, 5.33], [1.54, 6.215, 7.208], [3.079, 3.544, 7.207], [-0.005, 3.548, 7.208], [-1.552, 6.2, 7.266], [-6.136, 3.542, 7.265], [-1.541, 0.903, 7.265], [-3.078, 3.549, 7.272], [3.069, 5.306, 7.819], [0.019, 5.323, 7.822], [1.529, 2.676, 7.821], [-1.538, 7.986, 7.864], [-4.602, 2.64, 7.905], [-1.532, 2.683, 7.901], [-3.099, 5.321, 7.906], [2.97, 5.503, 9.686], [1.756, 2.661, 9.688], [-0.105, 5.133, 9.69], [-1.532, 7.993, 9.717], [-4.342, 2.267, 9.784], [-1.35, 3.088, 9.78], [-3.539, 5.279, 9.79], [-0.031, 6.913, 11.157], [0.157, 1.841, 11.136], [4.488, 4.557, 11.151], [-3.074, 3.532, 11.303], [1.536, 4.437, 11.349], [2.022, 6.798, 12.809], [-4.374, 5.534, 12.808], [-0.712, 3.71, 12.796], [-1.52, 7.997, 13.102], [-1.537, 1.762, 15.632], [-5.378, 3.042, 15.626], [1.508, 4.383, 15.63], [-2.345, 5.75, 15.641], [-3.086, 3.524, 16.894], [0.748, 2.171, 16.916], [-0.016, 6.179, 16.909], [3.808, 4.834, 16.916], [-0.794, 3.96, 18.188], [-4.651, 5.264, 18.208], [-3.879, 1.293, 18.192], [-7.737, 2.602, 18.205], [-1.435, 1.718, 20.882], [-5.269, 3.081, 20.907], [1.627, 4.473, 20.948], [-2.17, 5.773, 20.944], [-2.978, 3.492, 22.219], [0.851, 2.196, 22.206], [0.096, 6.238, 22.308], [3.937, 4.853, 22.255], [-0.686, 3.962, 23.396], [-4.535, 5.268, 23.385], [-3.704, 1.273, 23.569], [-7.643, 2.714, 23.591]]}}, {"contact_face": "(10-10)", "contact_strains_percent": [4.2, -3.6], "area_angstrom2": 65.5, "formula": "C72Rh17Si80Te24", "electron_barrier_eV": 1.39, "hole_barrier_eV": 1.75, "interface_energy_J_per_m2": 1.41, "rough_electron_barrier_at_the_opposite_face_eV": 1.13, "k_mesh": [6, 2, 1], "largest_force_eV_per_angstrom": 0.117, "relaxation_settled": true, "thickest_mixed_layer_angstrom": 0.0, "contact_atoms": 41, "contact_atoms_over_3.6_angstrom_from_the_semiconductors": 27, "structure_from_the_learned_potential": {"lattice_angstrom": [[4.614, 2.664, 0.0], [-6.152, 10.655, 0.0], [-0.1, -3.795, 39.584]], "species": ["Te", "Te", "Te", "Te", "Te", "Te", "Rh", "Rh", "Rh", "Si", "Si", "Si", "Si", "Si", "Si", "Si", "Si", "C", "C", "C", "C", "C", "C", "C", "C", "Si", "Si", "Si", "Si", "Si", "Si", "Si", "Si", "C", "C", "C", "C", "C", "C", "C", "C", "Si", "Si", "Si", "Si", "Si", "Si", "Si", "Si", "C", "C", "C", "C", "C", "C", "C", "C", "Si", "Si", "Si", "Si", "Si", "Si", "Si", "Si", "C", "C", "C", "C", "C", "C", "C", "C", "Si", "Si", "Si", "Si", "Si", "Si", "Si", "Si", "C", "C", "C", "C", "C", "C", "C", "C", "Si", "Si", "Si", "Si", "Si", "Si", "Si", "Si", "C", "C", "C", "C", "C", "C", "C", "C", "Si", "Si", "Si", "Si", "Si", "Si", "Si", "Si", "C", "C", "C", "C", "C", "C", "C", "C", "Si", "Si", "Si", "Si", "Si", "Si", "Si", "Si", "C", "C", "C", "C", "C", "C", "C", "C", "Si", "Si", "Si", "Si", "Si", "Si", "Si", "Si", "C", "C", "C", "C", "C", "C", "C", "C", "Si", "Si", "Si", "Si", "Si", "Si", "Si", "Si", "Rh", "Rh", "Rh", "Rh", "Rh", "Te", "Te", "Te", "Te", "Te", "Te", "Rh", "Rh", "Rh", "Te", "Te", "Te", "Te", "Te", "Te", "Rh", "Rh", "Rh", "Te", "Te", "Te", "Te", "Te", "Te", "Rh", "Rh", "Rh"], "cartesian_positions_angstrom": [[-2.862, 5.68, -14.413], [-0.921, 1.997, -14.327], [-5.13, 9.125, -14.301], [2.279, 1.426, -13.283], [-1.909, 8.746, -12.916], [0.415, 4.985, -12.795], [-2.156, 4.029, -12.558], [2.698, 3.723, -12.034], [-1.624, 11.334, -11.954], [-2.958, 5.207, -10.539], [-1.498, 8.016, -10.454], [4.581, 2.668, -10.468], [-4.604, 7.988, -10.405], [-1.564, 2.785, -10.392], [1.517, 2.696, -10.291], [-3.091, 10.647, -10.295], [0.05, 5.344, -10.28], [0.078, 8.85, -9.886], [-1.515, 6.234, -9.834], [1.505, 0.89, -9.832], [-3.067, 8.866, -9.792], [3.084, 3.582, -9.76], [-0.005, 3.566, -9.713], [-1.542, 11.551, -9.723], [1.539, 6.221, -9.64], [0.024, 8.867, -7.934], [-1.536, 6.226, -7.897], [-4.63, 11.544, -7.883], [-3.071, 8.871, -7.879], [3.069, 3.565, -7.862], [-1.54, 11.541, -7.855], [-0.002, 3.56, -7.825], [1.537, 6.224, -7.801], [-1.523, 9.756, -7.289], [-3.075, 7.099, -7.28], [-3.086, 12.432, -7.272], [-4.611, 9.771, -7.269], [-0.003, 1.775, -7.25], [-0.011, 7.117, -7.254], [-1.534, 4.461, -7.236], [1.541, 4.438, -7.223], [-3.08, 12.431, -5.356], [-0.0, 1.774, -5.344], [-1.531, 9.762, -5.367], [-4.611, 9.768, -5.355], [-0.008, 7.113, -5.352], [-3.077, 7.103, -5.363], [1.54, 4.439, -5.333], [-1.536, 4.452, -5.339], [-1.538, 11.541, -4.737], [1.539, 0.887, -4.728], [0.002, 8.884, -4.727], [-3.073, 8.88, -4.737], [1.535, 6.221, -4.724], [-1.541, 6.225, -4.722], [3.078, 3.548, -4.721], [-0.002, 3.551, -4.72], [-1.538, 11.543, -2.832], [1.538, 0.888, -2.832], [0.0, 8.879, -2.832], [-3.076, 8.879, -2.832], [1.538, 6.215, -2.832], [-1.538, 6.215, -2.832], [3.076, 3.552, -2.832], [0.0, 3.552, -2.832], [0.0, 10.655, -2.209], [-3.076, 10.655, -2.209], [-3.076, 5.327, -2.209], [-1.538, 7.991, -2.209], [-1.538, 2.664, -2.209], [0.0, 5.327, -2.209], [0.0, 0.0, -2.209], [1.538, 2.664, -2.209], [0.0, 10.655, -0.315], [-3.076, 10.655, -0.315], [-3.076, 5.327, -0.315], [-1.538, 7.991, -0.315], [-1.538, 2.664, -0.315], [0.0, 5.327, -0.315], [0.0, 0.0, -0.315], [1.538, 2.664, -0.315], [-1.538, 11.543, 0.315], [1.538, 0.888, 0.315], [0.0, 8.879, 0.315], [-3.076, 8.879, 0.315], [1.538, 6.215, 0.315], [-1.538, 6.215, 0.315], [3.076, 3.552, 0.315], [0.0, 3.552, 0.315], [-1.538, 11.543, 2.203], [1.538, 0.888, 2.203], [0.0, 8.879, 2.203], [-3.076, 8.879, 2.203], [1.538, 6.215, 2.203], [-1.538, 6.215, 2.203], [3.076, 3.552, 2.203], [0.0, 3.552, 2.203], [-3.076, 12.431, 2.826], [0.0, 1.776, 2.826], [-1.538, 9.767, 2.826], [-4.614, 9.767, 2.826], [0.0, 7.103, 2.826], [-3.076, 7.103, 2.826], [1.538, 4.44, 2.826], [-1.538, 4.44, 2.826], [-3.074, 12.435, 4.711], [0.001, 1.783, 4.718], [-1.536, 9.761, 4.716], [-4.612, 9.765, 4.714], [-0.001, 7.098, 4.728], [-3.076, 7.096, 4.726], [1.537, 4.445, 4.723], [-1.539, 4.44, 4.73], [-1.539, 11.539, 5.333], [1.541, 0.891, 5.334], [-0.003, 8.87, 5.362], [-3.074, 8.873, 5.347], [1.536, 6.216, 5.373], [-1.538, 6.212, 5.374], [3.076, 3.559, 5.344], [0.002, 3.557, 5.366], [-1.546, 11.533, 7.208], [-4.606, 11.541, 7.21], [3.08, 3.56, 7.225], [-3.08, 8.868, 7.23], [-0.012, 8.867, 7.253], [0.009, 3.56, 7.26], [1.538, 6.22, 7.27], [-1.537, 6.212, 7.273], [-6.147, 10.651, 7.804], [-0.01, 10.649, 7.835], [-3.081, 10.642, 7.844], [1.555, 2.659, 7.855], [-1.53, 2.672, 7.887], [-3.081, 5.332, 7.904], [-1.555, 7.983, 7.905], [0.007, 5.332, 7.928], [-6.137, 10.636, 9.669], [-0.04, 10.657, 9.709], [-3.096, 10.632, 9.738], [1.584, 2.642, 9.745], [-1.498, 2.677, 9.787], [-3.091, 5.345, 9.806], [-1.587, 7.98, 9.819], [0.027, 5.326, 9.85], [-1.573, 11.538, 10.313], [3.138, 3.54, 10.348], [-4.623, 11.51, 10.342], [-0.052, 8.899, 10.383], [0.076, 3.529, 10.41], [-3.151, 8.871, 10.413], [1.573, 6.251, 10.462], [-1.539, 6.201, 10.482], [3.495, 3.608, 12.188], [-1.448, 11.619, 12.196], [-0.282, 9.124, 12.229], [1.29, 0.77, 12.227], [0.36, 3.232, 12.267], [-3.503, 8.903, 12.308], [1.749, 6.392, 12.349], [-1.614, 6.123, 12.393], [1.906, 4.431, 13.572], [-1.83, 8.065, 13.654], [-3.135, 10.853, 13.702], [-1.0, 4.238, 13.751], [1.134, 8.281, 13.774], [0.455, 6.085, 15.094], [2.865, 2.501, 15.147], [-1.211, 10.017, 15.362], [-4.645, 10.306, 16.004], [-2.72, 6.764, 16.174], [-0.794, 3.115, 16.28], [-2.613, 9.171, 17.369], [1.435, 2.005, 17.28], [-0.653, 5.567, 17.408], [-0.496, 7.985, 18.548], [-2.598, 11.569, 18.521], [1.486, 4.399, 18.486], [-3.807, 8.476, 19.654], [0.269, 1.362, 19.609], [-1.8, 4.902, 19.683], [-3.755, 10.9, 20.788], [0.334, 3.753, 20.805], [-1.686, 7.318, 20.827], [-1.58, 9.779, 21.865], [2.479, 2.645, 21.934], [0.41, 6.153, 21.989], [-4.912, 10.28, 23.094], [-0.767, 3.098, 23.176], [-2.799, 6.606, 23.119], [1.419, 2.061, 24.263], [-0.647, 5.502, 24.337], [-2.752, 9.07, 24.126]]}, "structure_relaxed_in_r2scan": {"lattice_angstrom": [[4.614, 2.664, 0.0], [-6.152, 10.655, 0.0], [-0.156, -3.794, 39.574]], "species": ["Te", "Te", "Te", "Te", "Te", "Te", "Rh", "Rh", "Rh", "Si", "Si", "Si", "Si", "Si", "Si", "Si", "Si", "C", "C", "C", "C", "C", "C", "C", "C", "Si", "Si", "Si", "Si", "Si", "Si", "Si", "Si", "C", "C", "C", "C", "C", "C", "C", "C", "Si", "Si", "Si", "Si", "Si", "Si", "Si", "Si", "C", "C", "C", "C", "C", "C", "C", "C", "Si", "Si", "Si", "Si", "Si", "Si", "Si", "Si", "C", "C", "C", "C", "C", "C", "C", "C", "Si", "Si", "Si", "Si", "Si", "Si", "Si", "Si", "C", "C", "C", "C", "C", "C", "C", "C", "Si", "Si", "Si", "Si", "Si", "Si", "Si", "Si", "C", "C", "C", "C", "C", "C", "C", "C", "Si", "Si", "Si", "Si", "Si", "Si", "Si", "Si", "C", "C", "C", "C", "C", "C", "C", "C", "Si", "Si", "Si", "Si", "Si", "Si", "Si", "Si", "C", "C", "C", "C", "C", "C", "C", "C", "Si", "Si", "Si", "Si", "Si", "Si", "Si", "Si", "C", "C", "C", "C", "C", "C", "C", "C", "Si", "Si", "Si", "Si", "Si", "Si", "Si", "Si", "Rh", "Rh", "Rh", "Rh", "Rh", "Te", "Te", "Te", "Te", "Te", "Te", "Rh", "Rh", "Rh", "Te", "Te", "Te", "Te", "Te", "Te", "Rh", "Rh", "Rh", "Te", "Te", "Te", "Te", "Te", "Te", "Rh", "Rh", "Rh"], "cartesian_positions_angstrom": [[-2.842, 5.689, -14.365], [-0.913, 1.973, -14.335], [-5.084, 9.136, -14.283], [2.235, 1.418, -13.304], [-1.882, 8.792, -12.931], [0.448, 4.923, -12.794], [-2.133, 3.972, -12.566], [2.72, 3.684, -12.005], [-1.652, 11.384, -11.927], [-2.955, 5.193, -10.556], [-1.502, 8.016, -10.454], [4.578, 2.675, -10.443], [-4.613, 7.988, -10.418], [-1.57, 2.794, -10.41], [1.509, 2.696, -10.292], [-3.106, 10.645, -10.308], [0.048, 5.341, -10.302], [0.074, 8.851, -9.888], [-1.521, 6.232, -9.83], [1.506, 0.894, -9.8], [-3.071, 8.863, -9.791], [3.078, 3.587, -9.746], [-0.012, 3.567, -9.703], [-1.551, 11.545, -9.725], [1.528, 6.216, -9.638], [0.027, 8.865, -7.944], [-1.537, 6.225, -7.908], [-4.63, 11.545, -7.876], [-3.074, 8.87, -7.889], [3.064, 3.569, -7.868], [-1.544, 11.539, -7.868], [-0.008, 3.558, -7.832], [1.532, 6.221, -7.814], [-1.523, 9.755, -7.282], [-3.076, 7.1, -7.271], [-3.084, 12.434, -7.258], [-4.613, 9.766, -7.262], [-0.006, 1.775, -7.235], [-0.012, 7.115, -7.243], [-1.539, 4.458, -7.228], [1.536, 4.438, -7.212], [-3.077, 12.432, -5.358], [-0.002, 1.774, -5.345], [-1.53, 9.761, -5.372], [-4.611, 9.767, -5.361], [-0.008, 7.113, -5.355], [-3.077, 7.101, -5.367], [1.539, 4.439, -5.336], [-1.537, 4.452, -5.344], [-1.537, 11.54, -4.732], [1.539, 0.887, -4.722], [0.001, 8.884, -4.722], [-3.073, 8.879, -4.732], [1.535, 6.221, -4.719], [-1.54, 6.223, -4.716], [3.077, 3.548, -4.713], [-0.002, 3.552, -4.713], [-1.538, 11.543, -2.832], [1.538, 0.888, -2.832], [0.0, 8.879, -2.832], [-3.076, 8.879, -2.832], [1.538, 6.215, -2.832], [-1.538, 6.215, -2.832], [3.076, 3.552, -2.832], [0.0, 3.552, -2.832], [0.0, 10.655, -2.209], [-3.076, 10.655, -2.209], [-3.076, 5.327, -2.209], [-1.538, 7.991, -2.209], [-1.538, 2.664, -2.209], [0.0, 5.327, -2.209], [0.0, 0.0, -2.209], [1.538, 2.664, -2.209], [0.0, 10.655, -0.315], [-3.076, 10.655, -0.315], [-3.076, 5.327, -0.315], [-1.538, 7.991, -0.315], [-1.538, 2.664, -0.315], [0.0, 5.327, -0.315], [0.0, 0.0, -0.315], [1.538, 2.664, -0.315], [-1.538, 11.543, 0.315], [1.538, 0.888, 0.315], [0.0, 8.879, 0.315], [-3.076, 8.879, 0.315], [1.538, 6.215, 0.315], [-1.538, 6.215, 0.315], [3.076, 3.552, 0.315], [0.0, 3.552, 0.315], [-1.538, 11.543, 2.203], [1.538, 0.888, 2.203], [0.0, 8.879, 2.203], [-3.076, 8.879, 2.203], [1.538, 6.215, 2.203], [-1.538, 6.215, 2.203], [3.076, 3.552, 2.203], [0.0, 3.552, 2.203], [-3.076, 12.431, 2.826], [0.0, 1.776, 2.826], [-1.538, 9.767, 2.826], [-4.614, 9.767, 2.826], [0.0, 7.103, 2.826], [-3.076, 7.103, 2.826], [1.538, 4.44, 2.826], [-1.538, 4.44, 2.826], [-3.072, 12.432, 4.714], [0.004, 1.78, 4.721], [-1.536, 9.76, 4.719], [-4.61, 9.763, 4.717], [-0.0, 7.098, 4.728], [-3.075, 7.096, 4.728], [1.539, 4.443, 4.724], [-1.537, 4.439, 4.731], [-1.537, 11.536, 5.334], [1.544, 0.888, 5.335], [-0.002, 8.87, 5.359], [-3.072, 8.873, 5.347], [1.538, 6.215, 5.366], [-1.535, 6.211, 5.369], [3.078, 3.556, 5.34], [0.004, 3.556, 5.36], [-1.54, 11.531, 7.217], [-4.601, 11.536, 7.217], [3.085, 3.556, 7.224], [-3.076, 8.87, 7.236], [-0.006, 8.869, 7.255], [0.012, 3.557, 7.257], [1.542, 6.217, 7.266], [-1.533, 6.212, 7.271], [-6.143, 10.648, 7.804], [-0.003, 10.65, 7.836], [-3.074, 10.642, 7.851], [1.558, 2.656, 7.843], [-1.527, 2.667, 7.874], [-3.075, 5.33, 7.889], [-1.55, 7.984, 7.894], [0.012, 5.329, 7.914], [-6.134, 10.635, 9.674], [-0.028, 10.656, 9.717], [-3.091, 10.635, 9.758], [1.58, 2.639, 9.732], [-1.5, 2.665, 9.776], [-3.082, 5.335, 9.794], [-1.576, 7.982, 9.813], [0.03, 5.319, 9.838], [-1.557, 11.538, 10.324], [3.132, 3.532, 10.337], [-4.625, 11.514, 10.339], [-0.036, 8.892, 10.371], [0.07, 3.518, 10.392], [-3.137, 8.869, 10.418], [1.578, 6.242, 10.442], [-1.536, 6.2, 10.456], [3.46, 3.565, 12.193], [-1.434, 11.595, 12.219], [-0.248, 9.09, 12.226], [1.279, 0.779, 12.23], [0.345, 3.256, 12.25], [-3.459, 8.906, 12.327], [1.745, 6.381, 12.332], [-1.609, 6.107, 12.356], [1.864, 4.445, 13.543], [-1.765, 8.007, 13.664], [-3.141, 10.873, 13.688], [-1.005, 4.266, 13.732], [1.178, 8.264, 13.761], [0.402, 6.109, 15.109], [2.884, 2.54, 15.179], [-1.268, 10.052, 15.406], [-4.642, 10.337, 16.036], [-2.738, 6.808, 16.17], [-0.807, 3.108, 16.307], [-2.645, 9.199, 17.416], [1.462, 2.046, 17.306], [-0.655, 5.574, 17.419], [-0.494, 7.994, 18.551], [-2.588, 11.594, 18.569], [1.493, 4.431, 18.519], [-3.831, 8.463, 19.668], [0.239, 1.38, 19.601], [-1.826, 4.893, 19.681], [-3.77, 10.906, 20.792], [0.32, 3.765, 20.805], [-1.681, 7.301, 20.814], [-1.615, 9.758, 21.879], [2.464, 2.644, 21.935], [0.414, 6.157, 21.997], [-4.936, 10.291, 23.09], [-0.796, 3.126, 23.167], [-2.801, 6.619, 23.09], [1.375, 2.068, 24.265], [-0.662, 5.51, 24.35], [-2.771, 9.068, 24.164]]}}], "notes_on_the_results": {"notes": ["the search could add or remove atoms at the chemical potentials given, as if from a reservoir, and the interface energy includes what that gained; had the two crystals been their only source, with pure elements left over, the same cells would give 1.92 J/m², or less if those elements reacted in turn"]}, "run_times": ["structure search with the learned potential PET-MAD, 2 runs (159 to 193 atoms): 797 to 1,001 s each on 16 vCPUs (AMD EPYC).", "r²SCAN relaxation in our DFT code, 2 runs (159 to 193 atoms): 158 to 510 s each on 16 vCPUs (AMD EPYC, Intel Xeon).", "r²SCAN single point in our DFT code (159 atoms): 637 s on 16 vCPUs (AMD EPYC).", "r²SCAN single point in our DFT code (193 atoms): 239 s on 16 vCPUs (AMD EPYC)."]}